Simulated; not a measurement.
{"material": "amorphous Ge₄₇Te₃₆Se₁₇", "nominal_atomic_percent": {"Ge": 47.0, "Se": 17.0, "Te": 36.0}, "how_its_cells_were_made": "A learned potential (a NEP) cooled 6 melts of about 100 atoms (starting temperature 1200 K) at 0.7 to 2.1 K/ps, under 0.3 GPa, and another, PET-MAD, annealed them. VASP, in r²SCAN+rVV10 without spin, then relaxed each glass's atoms and volume at 0 K. The melts were cooled under a load, which was chosen to bring six trial glasses near their measured densities. So fast a quench leaves more disorder than a real glass has, and the composition may really crystallise or unmix.", "cell": "Number 4 of 6. One cell's values scatter about the glass's.", "atoms_in_the_cell": {"Ge": 47, "Se": 17, "Te": 36}, "structure": {"method": "A learned potential's quench, last relaxed in r²SCAN+rVV10 by our DFT code.", "cubic_cell_side_angstrom": 14.401, "positions_angstrom": {"Ge": [[0.02, 11.75, 9.22], [4.04, 2.41, 8.13], [9.49, 4.36, 11.45], [0.75, 2.29, 7.94], [4.13, 7.82, 8.6], [4.8, 4.33, 11.42], [2.9, 5.86, 3.31], [2.96, 14.08, 1.65], [5.82, 13.01, 13.12], [12.01, 13.08, 1.52], [0.73, 3.71, 5.81], [12.5, 1.59, 2.74], [3.12, 0.59, 11.41], [12.65, 4.7, 9.39], [11.93, 2.45, 6.75], [7.32, 2.07, 3.1], [9.19, 3.32, 4.3], [5.33, 9.54, 3.61], [11.1, 6.84, 14.22], [12.79, 7.96, 12.6], [8.93, 8.87, 8.04], [9.07, 9.7, 4.22], [14.28, 4.77, 0.33], [1.1, 12.55, 0.93], [7.81, 10.18, 6.26], [2.33, 2.05, 1.2], [9.95, 1.36, 13.58], [3.94, 12.47, 4.99], [10.6, 4.49, 13.66], [13.18, 10.54, 13.08], [9.98, 13.86, 5.87], [1.59, 14.29, 8.26], [10.59, 9.62, 9.76], [7.22, 5.71, 2.06], [10.02, 12.83, 11.4], [12.58, 10.06, 6.28], [13.66, 9.65, 2.39], [7.05, 1.34, 10.6], [3.58, 4.6, 13.86], [6.4, 13.15, 4.16], [14.16, 8.62, 8.58], [6.98, 10.17, 10.72], [10.13, 7.51, 3.51], [6.7, 7.57, 10.81], [3.7, 2.8, 5.61], [3.6, 10.28, 11.96], [1.84, 5.89, 6.46]], "Se": [[1.89, 2.81, 13.36], [12.13, 7.8, 10.17], [10.12, 4.94, 9.28], [1.54, 6.91, 8.71], [2.27, 3.29, 9.57], [11.35, 3.72, 3.4], [5.66, 9.15, 5.93], [2.68, 14.31, 4.01], [0.73, 9.91, 10.49], [4.33, 7.1, 10.98], [1.5, 7.48, 4.7], [3.35, 10.77, 3.31], [3.35, 12.78, 12.67], [9.87, 10.35, 11.88], [12.88, 2.07, 9.01], [9.4, 1.89, 11.17], [0.47, 13.77, 10.36]], "Te": [[4.52, 3.41, 1.71], [14.19, 12.39, 3.17], [14.2, 5.83, 12.1], [7.5, 13.11, 10.25], [5.06, 7.4, 2.16], [5.49, 13.95, 1.32], [1.04, 9.98, 0.22], [8.57, 3.19, 0.42], [7.18, 5.45, 12.4], [4.17, 14.21, 8.89], [11.01, 11.43, 4.44], [7.25, 6.88, 8.33], [5.43, 1.74, 12.61], [12.85, 6.67, 1.73], [12.98, 0.58, 5.3], [10.93, 7.91, 6.59], [9.34, 13.3, 14.0], [1.22, 12.06, 6.91], [1.97, 6.41, 0.69], [0.48, 3.1, 2.75], [9.35, 2.25, 6.81], [7.34, 10.89, 2.61], [7.41, 12.69, 6.64], [8.92, 14.32, 3.34], [11.52, 10.39, 0.86], [6.09, 1.49, 5.45], [12.8, 4.94, 6.5], [6.38, 3.37, 8.95], [4.46, 5.32, 6.21], [8.2, 5.86, 4.63], [13.74, 13.74, 13.85], [6.12, 10.26, 13.27], [4.53, 10.51, 9.39], [11.78, 11.63, 8.48], [12.34, 2.56, 13.57], [8.81, 7.68, 0.96]]}}, "density": {"method": "The volume that VASP's r²SCAN+rVV10 gave after the learned potential's quench.", "known_error": "It was about 4% under the measured density in 32 chalcogenide glasses and films.", "g_per_cm3": 5.2}, "thermal_conductivity": {"method": "Calculated by the harmonic theory of Allen and Feldman, in r²SCAN+rVV10 without spin, by our plane-wave PAW DFT code. That relaxed the cell's atoms again at its volume, to 0.003 eV/Å, and found its force constants by perturbation theory, at 300 eV and Γ. They were interpolated to 4×4×4 wavevectors. The long-ranged forces of the Born charges are left out in this cell, where the filled and empty levels at that k-point, which may be a defect's, lie within 0.5 eV, and the levels there are smeared by 0.05 eV. A mode's diffusivity sums its couplings to the others by the heat flux, and we gave that sum's delta function a Gaussian's standard deviation of 0.34 meV, which is four spacings of the lower half of the modes. The modes have Bose–Einstein statistics, and the structure is frozen at every temperature. Anharmonicity, the long free paths of sound waves, any electrons' heat and a film's interfaces are left out.", "known_error": "It usually reads low, and it failed its check on changes. For about 35 chalcogenide glasses and films at room temperature, it gave a median of about 0.75 of the measured value, and 0.6 to 1.15 for eight in ten. Most bulk selenides read about 0.7, as did Ge₂Sb₂Te₅, the best-measured film, while one laboratory's films and two Te-rich glasses mostly read high. It followed the changes among bulk Ge–Ga–Se glasses, but among like tellurides it did worse than assuming none. Other temperatures are unchecked, and many such glasses soften or crystallise below 600 K.", "at_300_k_w_per_m_k": 0.164, "along_x_y_and_z_at_300_k_w_per_m_k": [0.16, 0.185, 0.147], "by_temperature_w_per_m_k": {"100 K": 0.151, "150 K": 0.158, "200 K": 0.161, "250 K": 0.163, "300 K": 0.164, "400 K": 0.165, "500 K": 0.165, "600 K": 0.165}}, "notes_on_the_results": {"remarks": ["1 of the 6 melts showed Bragg peaks at first, and ended amorphous only when cooled again, faster."]}, "run_times": ["r²SCAN+rVV10 relaxation, perturbation theory and Allen–Feldman sums in our DFT code (100 atoms): 1,028 s on 16 vCPUs (AMD EPYC)."]}